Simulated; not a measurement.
{"formula": "C8H6Cl2O4", "space_group": "Pnma", "property": "point defect", "of": {"defect": "F on O's site", "site": ["O", "4c", 0.3648, 0.25, 0.567]}, "method": {"name": "r²SCAN+rVV10 supercell at one k-point, searched from several starting structures in PBEsol, relaxed in VASP, given its energies by single points in our DFT code, corrected for its size, and set against HSE06's band edges", "program": "VASP 6.6.1 for the supercells' structures, with our DFT code for their energies, our DFT code for the band edges and the permittivity, our DFT code for the search for higher spins, and pydefect 0.10.1 for the correction", "known_error": "Twenty donors' levels were 0.15 eV from measured ones on average, but the seven deeper than 0.1 eV were 0.4 off and the worst 1.4; formation energies were 0.5 eV off for Schottky and Frenkel pairs, nearly all in halides, and a like calculation of neutral oxygen vacancies was 0.8 eV off. All those tests but the oxygen vacancies' had VASP's energies for the supercells, and not our DFT code's. For those energies the cells weren't relaxed again in our DFT code, which would usually change the energies only slightly."}, "caution": "Some of these results are doubtful; see the notes after them.", "values": {"host_band_gap_eV": 1.91, "stable_charges": null, "transition_levels": null, "formation_energy_with_fermi_level_at_valence_band_top_eV": {"0": 0.56}, "formation_energy_with_fermi_level_in_mid_gap_eV": 0.56, "growth_for_these_energies": {"chemical_potentials_from_elements_at_0_K_eV": {"F": -2.94, "O": -2.08}, "in_equilibrium_with": ["the phases into which the crystal would decompose, in its place", "elemental C", "solid CO₂ from the Materials Project", "solid (H₃O)Cl from the Materials Project", "solid (H₃O)Cl·2H₂O from the Materials Project", "solid (H₃O)F from the Materials Project"]}, "unpaired_electrons": {"0": 1}}, "structure": {"cell": {"a": 9.891, "b": 15.994, "c": 5.403}, "sites": [["C", "4c", 0.1103, 0.25, 0.1661], ["C", "4c", 0.2841, 0.25, 0.7395], ["C", "8d", 0.0112, 0.59, 0.7069], ["C", "8d", 0.1429, 0.1701, 0.036], ["C", "8d", 0.2312, 0.1719, 0.8436], ["H", "8d", 0.0261, 0.0997, 0.48], ["H", "8d", 0.0478, 0.5265, 0.7313], ["H", "8d", 0.0904, 0.6346, 0.7514], ["O", "4c", 0.0667, 0.25, 0.3763], ["O", "4c", 0.3648, 0.25, 0.567], ["O", "8d", 0.099, 0.0971, 0.1185], ["Cl", "8d", 0.2163, 0.5804, 0.2094]], "relaxed_in": "r²SCAN+rVV10", "starting_structure": "a measured one from the Crystallography Open Database"}, "ground_state": {"method": "r²SCAN+rVV10", "program": "our DFT code", "energy_above_hull_meV_per_atom": 367, "magnetic_order": "none"}, "notes_on_the_results": {"notes": ["Charges from +1 to −1 were calculated, in a supercell of 160 atoms whose images lie 10.8 Å apart. There, at one mean-value k-point, away from Γ, VASP relaxed twelve defect structures with PBEsol, and then, with r²SCAN+rVV10, the best at each charge that the defect held. A relaxation stops, often at its first step in the second functional, once it is predicted to gain under 4 meV more in the first or 8 meV in the second, and that gain is counted. One that runs out of steps may have up to 50 meV left. The size correction (after Kumagai and Oba) uses a static permittivity of 3.5 to 4.0 by axis. Of three sites it is on the one that is lowest at a charge of +1, by 0.33 and 1.05 eV in PBEsol. Its other charges were started only there, and on another site its levels may differ.", "Aligned by the mean electrostatic potential, HSE06's valence-band top lies 0.48 eV below r²SCAN+rVV10's, and its conduction-band bottom 0.36 eV above r²SCAN+rVV10's, whose gap is 1.08 eV with the supercell's settings. Unless it is said below, a deep level stays put while those edges move, so its depth changes by that edge's shift.", "The formation energies and levels are from single points in our DFT code with r²SCAN+rVV10, at the same k-point, on the structures that VASP relaxed: the perfect cell's and the defect's at charges of +1, 0 and −1. The elements' energies are our DFT code's too, as the chemical potentials are. The structures, the spins and the orbitals that decide which states count are VASP's. So are r²SCAN's own gap and band edges above.", "The defect came out neutral at every Fermi level, but that isn't settled, and it may well have a level in the gap. It isn't known whether the defect can turn positive.", "At a charge of 0, with one unpaired electron and 42% of the atoms' spin on one O and one C, it has 1 C at 1.35 Å, where O had 1 C at 1.23 Å.", "By these energies the crystal can't form from Cl₂, H₂ and O₂ at 1000 K and 1 bar (−1.20 eV for Cl, −0.71 eV for H and −1.10 eV for O), so, of the growths that its competing phases allow, the one that needs the least of those gases is taken, whether or not it is the best. These energies put the crystal 367 meV per atom above its competing phases of other formulas, so it is taken as level with them, which narrows the chemical potentials' range or fixes them.", "Where a closed shell's last filled and first empty orbitals lay close in energy and were at least partly localised, our DFT code relaxed it in r²SCAN+rVV10 both without spin and as a triplet. For the charge of +1, where they lay 0.06 eV apart, the triplet was then relaxed in VASP too, and there it lies 0.36 eV lower than the closed shell once the spread carriers have moved with the band edges (0.11 eV higher before), and so takes its place. So the spin at +1 is unsure in r²SCAN+rVV10. For the charge of −1, where they lay 0.03 eV apart, the triplet puts an electron into the conduction band, and so isn't counted as a state of the defect; its total energy is 0.08 eV lower than the closed shell's. With the true, wider gap the defect might hold such a triplet, so the spin at −1 is unsure in r²SCAN+rVV10. No state with opposed spins and no net moment was sought.", "For the charge of −1 the higher spin is passed over only for how its spread carriers are counted. With the true, wider gap the defect might hold them otherwise than in r²SCAN+rVV10, and that spin might then be the lower. So the energy at a charge of −1 turns on that, and isn't settled. That leaves the list of stable charges unsettled.", "At a charge of −1 the extra electrons spread widely from each of the search's usual starting structures that settled in PBEsol, whose conduction band lies too low. So three distorted starting structures were relaxed again at a k-point where that band lies 0.14 eV higher. None gave a settled structure with those electrons localised in the gap. A DX centre isn't ruled out.", "This method gives each carrier all of its band edge's move from r²SCAN to HSE06, or none of it, though a carrier may really take a part. Carriers in a wide orbital are given all of it, which raises the calculated state by 0.5 eV at a charge of +1 and 0.7 eV at −1, and may be too much. So the energy at a charge of +1 or −1 turns on that, and isn't settled.", "The charge +1 would be stable if its energy weren't taken to move with the valence-band top from r²SCAN to HSE06. In our runs HSE06 gave about two thirds of such defects a positive charge, so any level near that band may be wrong, and +1 may be stable.", "These numbers aren't settled, and are only for information. The only charge that came out stable is 0. With the Fermi level at the valence-band top, the formation energy came out at 0.83 eV at a charge of +1 and 3.20 eV at −1.", "No growth is in equilibrium with so unstable a crystal. Its own atoms' chemical potentials are on average 0.37 eV higher than those that are used, and one element's may be many times that, which would shift the formation energies, but not the levels.", "In our runs such a defect very seldom keeps an odd electron at every Fermi level, so another stable charge and its level may well have been missed. Only the nearest neighbours are listed, so longer bonds may be left out.", "The remaining notes are on the crystal's structure and ground state.", "Its volume ends 6% smaller than in the measured structure from which it began. The calculation leaves out thermal and zero-point expansion.", "In our tests on crystals of molecules, so narrow a gap in r²SCAN+rVV10 was typically 25 to 40% narrower than HSE06's, which may itself be too narrow."]}, "run_times": {"this_property": ["Our DFT code, r²SCAN single point, 2 runs (80 atoms): 6 s (12 k-points) and 40 s (48 k-points) on 16 vCPUs.", "Our DFT code, r²SCAN single point with band energies, 4 runs (80 atoms): from 13 s (30 k-points, bands at 4 k-points) to 50 s (12 k-points, bands at 39 k-points) on 16 vCPUs, summing to 92 s.", "Our DFT code, HSE06 single point with band energies (80 atoms, 8 k-points, bands at 1 k-point): 2.1 min on 32 vCPUs (Intel Xeon).", "Our DFT code, r²SCAN DFPT Γ-point phonons, permittivity and Born charges with their ground state (80 atoms, 24 k-points, further k-points of its own for the field's response): 24 min on 16 vCPUs (Intel Xeon).", "pydefect, finite-size charge corrections, 14 runs: 2 to 5 s each on 4 vCPUs, summing to 40 s.", "Our DFT code, r²SCAN+rVV10 relaxation of a supercell's atoms, to compare its spins, 2 runs (160 atoms, 1 k-point, 4 steps): 7.0 to 8.1 min each on 4 vCPUs (Intel Xeon).", "Our DFT code, r²SCAN+rVV10 relaxation of a supercell's atoms, to compare its spins, 2 runs (160 atoms, 1 k-point, spin-polarised): 3.8 min (6 steps) and 6.5 min (5 steps) on 16 vCPUs (Intel Xeon).", "Our DFT code, r²SCAN+rVV10 single point, 4 runs (160 atoms, 1 k-point): from 34 s to 1.7 min (spin-polarised) on 4 vCPUs (Intel Xeon), summing to 5.2 min.", "Our DFT code, r²SCAN+rVV10 single point with band energies (80 atoms, 30 k-points, bands at 4 k-points): 96 s on 4 vCPUs (Intel Xeon).", "Its runs, timed or not, include those on the perfect crystal, and any on an element, but not those behind its hull of competing phases."]}}